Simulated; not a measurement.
{"formula": "VZn6", "space_group": "Fm-3m", "property": "magnetic ground state among collinear orders", "method": {"name": "r²SCAN", "program": "dft", "known_error": "On metals of V to Ni other than oxides and halides in our tests, it told rightly whether a magnet has a net moment or is an antiferromagnet in 82 of 96, made strong magnets' net moments 14% too large on average, and gave moments to 13 of 22 that have no magnetic order. Its competing phases and elements may have used any of our builds. Put on one zero, their energies agreed within 0.13 meV per atom in nine of ten, but about one magnetic run in fifty ended in another state."}, "notes": ["The moments are spins alone, and a site's is that within a sphere whose radius is about 0.4 of its atom's shortest bond.", "Moments that are too large can reverse the polarisation's sign, as they do in iron.", "In our tests r²SCAN made most magnetic metals' net moments too large, a few by over half. A weak moment can be several times too large, and even a large one may not be real."], "caution": "Some of these results are doubtful; see the notes after them.", "values": {"magnetic_order": "ferromagnetic", "kind_of_order_is_decided_in_this_method": true, "net_moment_μB_per_formula_unit": 1.57, "magnetisation_T": 0.17, "site_moments_μB": {"V": 1.52}, "spin_polarisation_at_fermi_level_percent": -75, "list_of_orders": [{"order": "parallel spins", "energy_meV_per_magnetic_atom": 0}, {"order": "spins opposed in 1/4 of the V–V pairs at 5.36 Å", "energy_meV_per_magnetic_atom": 65}, {"order": "spins opposed in 2/3 of the V–V pairs at 5.36 Å", "energy_meV_per_magnetic_atom": 67}, {"order": "spins opposed in half of the V–V pairs at 5.36 Å", "energy_meV_per_magnetic_atom": 92}]}, "structure": {"cell": {"a": 7.578}, "sites": [["V", "4a", 0, 0, 0], ["Zn", "24d", 0, 0.25, 0.25]], "relaxed_in": "r²SCAN", "starting_structure": "a calculated one, made by putting other elements into a structure from the Materials Project or the Crystallography Open Database and relaxing it with the learned potential PET-OMat"}, "ground_state": {"method": "r²SCAN", "program": "dft", "energy_above_hull_meV_per_atom": 44}, "notes_on_the_results": {"notes": ["By their coarse meshes of k-points, the list's energies can be several meV off.", "The polarisation is averaged over about 0.1 eV, and is negative since it favours the minority spin.", "This is the lowest state found from five collinear starts. The list's distances and energies, per V, are from rougher runs with fewer k-points, on the structure relaxed from parallel spins. With the two compared states relaxed and with the full k-points, the best other state (spins opposed in 2/3 of the pairs at 5.36 Å) lies 57 meV per V higher. The list leaves out the state without moments, which lies at +249."]}}